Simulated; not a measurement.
{"formula": "K2CeTa5O15", "space_group": "P4/mbm", "property": "band gap", "method": {"name": "HSE06, without phonons or spin–orbit coupling", "program": "dft", "known_error": "We have no test on such magnets, and in our tests on 44 magnetic insulators of 3d metals HSE06 missed the measured gap by 0.7 eV on average."}, "notes": ["The least direct gap is taken within one spin.", "HSE06's band edges were sought on its k-mesh, at points where the ground state's bands lie at or near their edges, and where its own levels pointed to a narrower gap. So a place that symmetry doesn't fix is usually taken from those bands, and is only rough.", "Spin–orbit coupling, which is left out, splits a partly filled f shell, and may change this gap markedly.", "Coordinates of k are in the reciprocal axes of the conventional cell.", "The remaining notes are on the crystal's structure and ground state.", "r²SCAN+U can choose the wrong magnetic order, or give one to a crystal that really has none."], "caution": "The crystal's structure or ground state is in some doubt; see the notes after the results.", "values": {"band_gap_eV": 2.74, "gap_type": "indirect", "valence_top_at": "Z", "conduction_bottom_at": "near k = (0.25, 0.25, 0)", "least_direct_gap_eV": 2.81, "least_direct_gap_at": "near k = (0.25, 0.25, 0)", "band_gap_with_spin_orbit_eV": null, "sizes_of_the_largest_moments_within_atomic_spheres_μB": {"Ce": 0.96}}, "measured": ["Measured on K4Ce2Ta10O30 (phase not stated): optical gap 2.3 eV."], "structure": {"cell": {"a": 12.591, "c": 3.918}, "sites": [["K", "4g", 0.1695, 0.6695, 0], ["Ce", "2a", 0, 0, 0], ["Ta", "2c", 0, 0.5, 0.5], ["Ta", "8j", 0.0766, 0.2139, 0.5], ["O", "2d", 0, 0.5, 0], ["O", "4h", 0.2835, 0.7835, 0.5], ["O", "8i", 0.0776, 0.1937, 0], ["O", "8j", 0.0019, 0.6573, 0.5], ["O", "8j", 0.0611, 0.8672, 0.5]], "relaxed_in": "r²SCAN+U (U = 1 eV on Ce)", "starting_structure": "a calculated one from the Materials Project"}, "ground_state": {"method": "r²SCAN+U", "program": "dft", "energy_above_hull_meV_per_atom": 0, "band_gap_eV": 1.26, "band_gap_with_spin_orbit_eV": 1.19, "magnetic_order": "ferromagnetic", "kind_of_order_is_decided_in_this_method": false}, "notes_on_the_results": {"notes": ["Both edges belong to the majority spin.", "HSE06 with spin–orbit coupling isn't set up here for magnets. The change that the coupling makes in r²SCAN+U would leave a gap of 2.67 eV, but what it does to this partly filled shell there needn't hold in HSE06.", "The remaining notes are on the crystal's structure and ground state.", "The magnetic order is undecided, since the lowest states are too close to rank with confidence."]}, "run_times": {"this_property": ["HSE06 single point with band energies (46 atoms, 12 k-points, bands at 4 k-points, spin-polarised): 8.1 min on 32 vCPUs (AMD EPYC)."]}}